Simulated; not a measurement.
{"formula": "LiMnP2S6", "space_group": "C2/c", "property": "relaxed structure and formation energy", "method": {"name": "r²SCAN+rVV10", "program": "dft", "known_error": "On layered crystals in our tests, it missed measured formation enthalpies by 0.08 eV per atom and volumes by 1.9% on average. Its competing phases and elements may have used any of our builds. Put on one zero, their energies agreed within 0.13 meV per atom in nine of ten, but about one magnetic run in fifty ended in another state."}, "notes": ["A learned potential took the relaxation's first steps, and DFT finished it. No distortion of lower symmetry was looked for, except any that an order of spins or orbitals brings, so the crystal may be unstable against one.", "The hull is built from a list of measured and predicted phases of these elements, in the same method. Most of those were relaxed by a learned potential and then loosely by DFT, which in a few left the potential's cell as it was.", "In our tests the cohesive energies of 22 transition metals missed by 0.4 eV per atom on average, and a compound carries its elements' errors in proportion.", "A label such as S1 counts that element's sites, in the structure's order.", "Our list of phases has no other structure of this formula, so none was compared.", "Its gap is called direct or indirect in the zone of the magnetic cell, which is twice as large as the crystal's primitive cell and folds its bands.", "Without a U, the gap in r²SCAN+rVV10 of a compound with moments on an open d shell can be several times too narrow.", "r²SCAN+rVV10 can choose the wrong magnetic order, or give one to a crystal that really has none."], "structure": {"cell": {"a": 6.899, "b": 10.297, "c": 11.782, "beta": 92.69}, "sites": [["Li", "4e", 0, 0.1524, 0.25], ["Mn", "4e", 0, 0.5175, 0.25], ["P", "8f", 0.1459, 0.1579, 0.7159], ["S", "8f", 0.1526, 0.3305, 0.63], ["S", "8f", 0.1641, 0.3504, 0.145], ["S", "8f", 0.1815, 0.004, 0.6167]], "relaxed_in": "r²SCAN+rVV10", "before_relaxation": {"source": "a guess, made by putting other elements into another crystal's structure, and relaxing or resizing it with learned potentials", "space_group": "C2/c", "cell": {"a": 6.854, "b": 10.341, "c": 12.877, "beta": 94.23}, "sites": [["Li", "4e", 0, 0.1491, 0.25], ["Mn", "4e", 0, 0.518, 0.25], ["P", "8f", 0.1437, 0.1591, 0.7178], ["S", "8f", 0.1503, 0.3322, 0.6416], ["S", "8f", 0.1571, 0.352, 0.1559], ["S", "8f", 0.171, 0.008, 0.625]]}}, "values": {"formation_energy_eV_per_atom": -0.661, "energy_above_hull_meV_per_atom": 23, "cohesive_energy_eV_per_atom": 3.72, "band_gap_eV": 0.42, "gap_is_direct": true, "least_direct_gap_eV": 0.42, "density_g_per_cm3": 2.51, "volume_Å3_per_atom": 20.9, "magnetic_order": "antiferromagnetic", "kind_of_order_is_decided_in_this_method": true, "net_moment_μB_per_formula_unit": 0.0, "dimensions_of_bonding": 2, "is_polar": false, "nearest_neighbours_Å": {"P–S": 1.99, "Mn–S": 2.39, "Li–S": 2.61}, "neighbours": {"Li": "6 S (2 at 2.61, 2 at 2.67 and 2 at 2.73 Å) [LiS₆ octahedron, angles 79 to 104°]", "Mn": "6 S (2 at 2.39, 2 at 2.43 and 2 at 2.65 Å) [MnS₆ octahedron, uneven bonds, angles 81 to 98°]", "P": "3 S (1 at 1.99 and 2 at 2.05 Å) and 1 P at 2.20 Å", "S1": "1 P at 2.05 Å, 1 Mn at 2.39 Å (P–S–Mn 105°) and 1 Li at 2.73 Å", "S2": "1 P at 2.05 Å, 1 Mn at 2.43 Å and 1 Li at 2.67 Å", "S3": "1 P at 1.99 Å, 1 Li at 2.61 Å and 1 Mn at 2.65 Å"}, "shortest_distances_of_other_pairs_Å": {"Li–Mn": 3.72}, "lowest_mixture_of_other_formulas": [{"formula": "MnPS3", "space_group": "C2/m", "share_of_atoms": 0.5, "formation_energy_eV_per_atom": -0.671, "structure_is_from": "the Materials Project"}, {"formula": "Li4P2S6", "space_group": "P-3m1", "share_of_atoms": 0.3, "formation_energy_eV_per_atom": -1.036}, {"formula": "P2S7", "space_group": "P-1", "share_of_atoms": 0.113, "formation_energy_eV_per_atom": -0.174, "structure_is_from": "the Materials Project"}, {"formula": "P4S10", "space_group": "P-1", "share_of_atoms": 0.087, "formation_energy_eV_per_atom": -0.209, "structure_is_from": "the Materials Project"}], "energy_above_that_mixture_meV_per_atom": 23}, "notes_on_the_results": {"notes": ["Through its 6 S, Li shares edges with 3 Mn and 2 P, and corners with 2 P. Through its 6 S, Mn shares edges with 3 Li and 2 P, and corners with 2 P. Through its 3 S, P shares edges with 1 Li and 1 Mn, and corners with 1 Li and 1 Mn.", "The strongest bonds, judged by their lengths, form layers, and the shortest contact between those is S–S at 3.60 Å.", "The formation energy is relative to bcc Li, antiferromagnetic δ-Mn (lower in r²SCAN+rVV10 than its usual form), black P (measured enthalpies usually start from red P or else from white P, which lies higher) and orthorhombic S₈."]}, "run_times": {"relaxation_and_ground_state": ["The learned potential PET-OMat, first guess at the structure, which DFT may not use (20 atoms): 10 s on 4 vCPUs (Intel Xeon).", "r²SCAN+rVV10 single point, 18 runs (spin-polarised): from 9 s (20 atoms, 24 k-points) to 96 s (40 atoms, 60 k-points, light settings) on 16 vCPUs, summing to 11 min.", "r²SCAN+rVV10 relaxation, 6 runs (spin-polarised): from 27 s (20 atoms, 42 k-points, 10 steps) to 4.1 min (40 atoms, 128 k-points, 5 steps) on 16 vCPUs (Intel Xeon), summing to 8.6 min.", "r²SCAN+rVV10 single point with band energies, 3 runs (40 atoms, 128 k-points, spin-polarised): from 97 s (bands at 23 k-points) to 4.9 min (bands at 100 k-points) on 16 vCPUs (Intel Xeon), summing to 8.7 min.", "Together these used 7.6 vCPU-hours."]}}